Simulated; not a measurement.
{"formula": "ScIrSn", "space_group": "P6_3/mmc", "property": "electric field gradients and quadrupole couplings", "method": {"name": "r²SCAN", "program": "dft", "known_error": "These runs use's own PAW data, which differ from the ground state's."}, "notes": ["The gradients are for atoms at rest. Vzz is the tensor's principal value of largest size. A coupling is the size of eQVzz/h, for the isotope's tabulated quadrupole moment Q (Stone, IAEA, INDC(NDS)-0833, 2021).", "Spin–orbit coupling is left out, which can move the gradients at and beside Ir and Sn. In our tests it moved some heavy elements' by next to nothing, and Bi's in Bi₂Se₃ by over half."], "caution": "Some of these results are doubtful; see the notes after them.", "structure": {"cell": {"a": 4.596, "c": 6.075}, "sites": [["Sc", "2a", 0, 0, 0], ["Ir", "2c", "1/3", "2/3", 0.25], ["Sn", "2d", "1/3", "2/3", 0.75]], "relaxed_in": "r²SCAN", "starting_structure": "a calculated one from the Alexandria database"}, "values": {"sites": {"Sc": {"Vzz_1e21_V_per_m2": 0.3, "asymmetry": 0.0, "isotope": "45Sc", "quadrupole_coupling_size_MHz": 1.58, "highest_NQR_line_MHz": 0.338}, "Ir": {"Vzz_1e21_V_per_m2": 35.2, "asymmetry": 0.0, "Vzz_axis": "along c", "isotope": "191Ir", "quadrupole_coupling_size_MHz": 695, "highest_NQR_line_MHz": 347}, "Sn": {"Vzz_1e21_V_per_m2": 28.4, "asymmetry": 0.0}}}, "ground_state": {"method": "r²SCAN", "program": "dft", "energy_above_hull_meV_per_atom": 61, "magnetic_order": "none"}, "notes_on_the_results": {"notes": ["By Löwdin's projections in the DFT code, Ir's d orbitals hold 8.23 electrons, and dxy + dx²−y² − (dxz + dyz)/2 − dz² is −0.03, with z along the axis of Vzz. These counts move charge from anions to cations, so they compare only between sites with like neighbours, and to about 0.03 electron. A positive imbalance makes Vzz more positive, but uneven p orbitals, which aren't counted, often outweigh it.", "The gradient at Ir is less sure than the known error says.", "At Sc and Sn, a coarser mesh of k-points may change the gradient by up to a quarter, or by 0.04 × 10²¹ V/m² where it is small.", "The remaining notes are on the crystal's structure and ground state.", "The crystal lies 61 meV per atom above another structure of this formula, one built by analogy with a form of LuIrSn, in space group P-62m."]}, "run_times": {"this_property": ["r²SCAN single point with electric field gradients (6 atoms, 4,536 k-points): 82 s on 4 vCPUs (Intel Xeon).", "r²SCAN single point with electric field gradients on a coarser k-mesh as a check (6 atoms, 2,156 k-points): 18 s on 4 vCPUs (Intel Xeon).", "r²SCAN single point (6 atoms, 968 k-points): 13 s on 4 vCPUs (Intel Xeon).", "Together these used 7.5 vCPU-minutes."]}}